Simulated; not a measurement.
{"formula": "SrCa3Rh8", "space_group": "R3m", "property": "band gap", "method": {"name": "HSE06, without phonons or spin–orbit coupling", "program": "dft", "known_error": "In our tests HSE06 closed several narrow gaps, of up to 0.3 eV, and an optical one of 0.75 eV. A zero can also be false where the real crystal has a lower symmetry."}, "caution": "The crystal's structure or ground state is in some doubt; see the notes after the results.", "structure": {"cell": {"a": 5.343, "c": 26.126}, "sites": [["Sr", "3a", 0, 0, 0], ["Ca", "3a", 0, 0, 0.1258], ["Ca", "3a", 0, 0, 0.5002], ["Ca", "3a", 0, 0, 0.6245], ["Rh", "3a", 0, 0, 0.3125], ["Rh", "3a", 0, 0, 0.8128], ["Rh", "9b", 0.1658, 0.8342, 0.3974], ["Rh", "9b", 0.1679, 0.8321, 0.8947]], "relaxed_in": "r²SCAN", "starting_structure": "a calculated one from the Alexandria database"}, "values": {"band_gap_eV": 0.0}, "ground_state": {"method": "r²SCAN", "program": "dft", "energy_above_hull_meV_per_atom": 12, "band_gap_eV": 0.0, "magnetic_order": "ferromagnetic", "kind_of_order_is_decided_in_this_method": false}, "notes_on_the_results": {"notes": ["Neither spin has a gap at the Fermi level in HSE06.", "The remaining notes are on the crystal's structure and ground state.", "The magnetic order is undecided, since the lowest states are too close to rank with confidence. DFT often gives a metal weak moments that the real one lacks, so this one's may not be real."]}, "run_times": {"this_property": ["HSE06 single point with band energies (12 atoms, 64 k-points, bands at 7 k-points, spin-polarised): 2.2 min on 16 vCPUs (AMD EPYC)."]}}